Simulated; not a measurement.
{"formula": "SrCa5Se6", "space_group": "C2/m", "property": "effective masses", "method": {"name": "r²SCAN+rVV10 without spin–orbit coupling or phonons, as the bare bands' conductivity masses, averaged over each edge's carriers at 300 K", "program": "The DFT code and BoltzTraP2 26.3.1", "known_error": "In our tests against HSE06 with spin–orbit coupling, r²SCAN's mean masses were 8% off for the electrons of 12 semiconductors and 13% off for the holes of nine, which were mostly too light."}, "notes": ["A carrier's mass is the harmonic mean over directions.", "The distance to the next band is the least at one k-point, among the states within 0.1 eV of the edge.", "Coordinates of k are in the reciprocal axes of the conventional cell.", "The remaining notes are on the crystal's structure and ground state.", "The gap in r²SCAN+rVV10 is typically 20 to 30% too narrow, by our tests."], "structure": {"cell": {"a": 7.308, "b": 12.658, "c": 7.307, "beta": 109.48}, "sites": [["Sr", "2a", 0, 0, 0], ["Ca", "2d", 0, 0.5, 0.5], ["Ca", "4g", 0, 0.333, 0], ["Ca", "4h", 0, 0.1658, 0.5], ["Se", "4i", 0.256, 0, 0.7452], ["Se", "8j", 0.2447, 0.3295, 0.7458]], "relaxed_in": "r²SCAN+rVV10", "starting_structure": "a calculated one from the Alexandria database"}, "values": {"electron_mass_mₑ": 0.4, "electron_density_of_states_mass_mₑ": 0.99, "effective_density_of_conduction_states_at_300_K_per_cm3": 2.5e+19, "conduction_bottom_at": "zone-boundary point k = (0, 1, 0)", "distance_to_the_next_conduction_band_eV": 0.61, "hole_mass_mₑ": 0.77, "hole_masses_by_direction_mₑ": {"along b": 0.76, "across that direction": 0.77}, "hole_density_of_states_mass_mₑ": 1.4, "effective_density_of_valence_states_at_300_K_per_cm3": 4.4e+19, "valence_top_at": "Γ", "distance_to_the_next_valence_band_eV": 0.0}, "ground_state": {"method": "r²SCAN+rVV10", "program": "dft", "energy_above_hull_meV_per_atom": 8, "magnetic_order": "none"}, "notes_on_the_results": {"notes": ["Three bands meet at the valence top, to within 5 meV."]}, "run_times": {"this_property": ["r²SCAN+rVV10 single point with band energies, 6 runs (12 atoms, 36 k-points): from 11 s (bands at 63 k-points) to 44 s (bands at 287 k-points) on 16 vCPUs (AMD EPYC), summing to 2.2 min.", "BoltzTraP2, band interpolation and Boltzmann transport (12 atoms, 5 bands, 701 irreducible k-points): 34 s on 4 vCPUs (AMD EPYC).", "Together these used 38 vCPU-minutes."]}}